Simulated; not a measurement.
{"formula": "SmZn12", "space_group": "I4/mmm", "property": "vacancy", "of": {"defect": "Sm vacancy", "charge": 0}, "method": {"name": "r²SCAN supercell, relaxed in a fixed cell", "program": "our DFT code", "known_error": "In 25 pure metals the vacancy's energy was 0.3 eV from the measured one on average and up to 1.1 eV off; no alloy or metallic compound was checked, and of magnetic compounds only two oxides, whose O vacancies were 0.3 and 0.9 eV too high."}, "notes": ["It is in a supercell of 52 atoms that repeats every 10.2 Å.", "Its cell was run without spin, so no moment was looked for.", "The 4f electrons of Sm are held in the core, so their moments are left out, and their number can't change beside a vacancy.", "In the compound the chemical potential of Sm is at most its element's, and wherever it is lower, the vacancy costs less by as much.", "The remaining notes are on the crystal's structure and ground state.", "Sm is calculated as trivalent, with its 4f electrons held in the core, so their moment and levels are left out. Its PAW file is pslibrary's, regenerated with an added f projector that was set by agreement with VASP."], "caution": "Some of these results are doubtful; see the notes after them.", "structure": {"cell": {"a": 8.796, "c": 5.126}, "sites": [["Sm", "2a", 0, 0, 0], ["Zn", "8f", 0.25, 0.25, 0.25], ["Zn", "8i", 0.3555, 0, 0], ["Zn", "8j", 0.2799, 0.5, 0]], "relaxed_in": "r²SCAN", "starting_structure": "a measured one from the Crystallography Open Database"}, "values": {"formation_energy_with_its_atom_put_in_its_element_eV": 4.02, "the_same_with_no_atom_moved_eV": 4.15, "element_as": "rhombohedral Sm (space group R-3m)", "change_of_net_moment_without_4f_moments_muB": null}, "ground_state": {"method": "r²SCAN", "program": "our DFT code", "energy_above_hull_meV_per_atom": 8, "magnetic_order_without_4f_moments": "none"}, "notes_on_the_results": {"notes": ["The energy with no atom moved is rough, since it adds the gain by relaxing as found on the relaxation's coarser k-points.", "Relaxing moves the nearest atoms: 20 Zn by up to 0.13 Å inwards.", "The final run's finer k-points lowered the vacancy's energy by 0.12 eV, which is included. A learned potential (PET-OMat) gave DFT its first guess, and found no other low minimum by pushing the atoms around this vacancy."]}, "run_times": {"this_property": ["The learned potential PET-OMat, relaxations of a supercell with a vacancy (51 atoms, 1 defect position): 32 s on 16 vCPUs (AMD EPYC).", "Our DFT code, r²SCAN relaxation in a fixed cell, 2 runs (3×3×3 k-mesh, 4 steps): 18 s (51 atoms) and 22 s (52 atoms) on 16 vCPUs (AMD EPYC).", "Our DFT code, r²SCAN single point, 3 runs: from 10 s (51 atoms, 3×3×3 k-mesh) to 36 s (51 atoms, 192 k-points) on 16 vCPUs (AMD EPYC), summing to 57 s.", "Our DFT code, r²SCAN single point (13 atoms, 108 k-points): 8 s on 4 vCPUs (AMD EPYC).", "Together these used 35 vCPU-minutes.", "Its runs, timed or not, include those on the perfect crystal, but not any shared ones behind its element's energy."]}}